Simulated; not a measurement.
{"reaction": "ScCp2(NiPr2) → ScCp2 + NiPr2", "what": "Loss of NiPr2 from bis(cyclopentadienyl)(diisopropylamido)scandium as a radical, in the gas", "ligands": {"Cp": "cyclopentadienyl", "NiPr2": "diisopropylamido"}, "about": "Each species is calculated as one uncharged molecule in vacuum, in its lowest form found, whatever its form in a real solid, liquid or vapour. Molecules are chosen to fill series, and some have never been made.", "series": ["Loss of NiPr2 from MCp2(NiPr2) as a radical, in the gas", "Loss of X from ScCp2X as a radical, in the gas", "Loss of NiPr2 from Sc(NiPr2)Z2 as a radical, in the gas"], "method": {"program": "The DFT code, in Gaussian basis sets, with all electrons and scalar relativity (X2C).", "structures": "Shapes, conformers and spins were searched with the learned potential OrbMol-v2. The lowest few of each spin were then relaxed in PBE0-D3(BJ), which also gave the harmonic vibrations. That used x2c-TZVPPall on C and H, and the energies' basis on other atoms.", "energies": "Single points on those structures, each with a search for lower electronic states, in x2c-TZVPPall (quadruple zeta from K on) with added diffuse functions, and with no counterpoise correction. Open shells are unrestricted, and so is a singlet where that lowers it. Each species has the spin that is lowest in ωB97M-V, which is the main method. ωB97M(2) is a double hybrid. Its second-order term can fail badly for a partly filled d shell, above all in the first row.", "CCSD(T)": "On restricted Hartree–Fock orbitals, in x2c-TZVPPall, plus MP2's change on going to x2c-QZVPPall with added diffuse functions. Hf to Hg instead have cc-pwCVTZ-PP and cc-pwCVQZ-PP, with core potentials. The valence is correlated, with any shells just under it, and the rest is frozen. It isn't extrapolated to a complete basis.", "thermal_terms": "An ideal gas at 1 bar, of rigid rotors with PBE0-D3(BJ)'s unscaled harmonic vibrations. The entropy of modes under about 100 cm⁻¹ is damped by Grimme's formula. Only one conformer counts, so entropies and free energies of floppy molecules are rough. All the methods share these terms, and the spin–orbit shift.", "charges_and_bond_orders": "Intrinsic charges and spin populations come from the DFT code's own form of intrinsic atomic orbitals, and bond orders are Wiberg–Mayer indices in similar orbitals.", "spin_orbit_coupling": "Only degenerate radicals' first-order lowering is counted, from their PBE0 orbitals, or for a free atom from the DFT code's built-in PBE atom."}, "check_against_measurements": "This reaction counts as unchecked, as the check had too few cases like it. On 30 measured transition metals' bond enthalpies (nearly all to F, Cl or methyl, and none of them to Zr or Hf), ωB97M-V is off by a mean of 18 kJ/mol (4.8%), and passes the marks that were set beforehand.", "check_of_the_search": "Of 139 random reactions that were searched again, with 2.5 times the effort and other random starts, 0 of 263 species and 2 of 32 saddles came out over 4 kJ/mol lower. The largest fall in a barrier was 41 kJ/mol (13%). The reaction enthalpies moved by a mean of 0.1 kJ/mol (0.04%). That leaves out 1 whose repeat hadn't ended.", "products_less_reactants": {"enthalpy_at_298_K_kJ_per_mol": {"ωB97M-V": 296.9, "PBE0-D3(BJ)": 284.8, "r²SCAN-D4": 280.9, "ωB97M(2)": 313.5, "CCSD(T)": 320.6}, "agreement": "The 5 values agree on its sign. They span 40 kJ/mol, or 13% of ωB97M-V's.", "its_parts_kJ_per_mol": {"ωB97M-V electronic energy": 307.9, "spin–orbit shift": -0.6, "PBE0-D3(BJ) zero-point energy": -13.2, "heating to 298 K": 2.7}, "PBE0-D3(BJ)_entropy_at_298_K_J_per_mol_K": 228, "ωB97M-V_Gibbs_energy_at_1_bar_kJ_per_mol": {"298 K": 229, "500 K": 183, "700 K": 138}, "D3(BJ)_dispersion's_part_of_PBE0's_value_kJ_per_mol": 45.1}, "the_broken_bond_in_PBE0-D3(BJ)": {"ligand": "NiPr2", "distances_Å": {"Sc–N": 2.035}, "bond_order": 0.8, "relaxed_force_constant_N_per_m": 205, "ligand's_intrinsic_charge_e": -0.42, "ligand's_Bader_charge_e": -0.65, "electronic_energy_to_part_the_unrelaxed_fragments_kJ_per_mol": 339, "their_relaxation_afterwards_kJ_per_mol": {"the rest": -34, "the ligand": -10}}, "ceilings_on_the_rate": {"method": "A rough ceiling, as no path was searched: the equilibrium constant, times the rate at which the two products would rejoin if every collision of hard spheres 5 Å across did so, and at most kT/h. A barrier to rejoining, a change of spin or the need to line up makes the real rate lower, perhaps by powers of ten. It's the forward rate alone, in the high-pressure limit, so a small molecule at a reactor's pressure can be far slower, and a surface far faster. The rates aren't checked against measurements, and an error of 10 kJ/mol changes one 8-fold at 300 °C. The methods share their entropies, whose error can be tenfold too, and isn't in the spread.", "200 °C": {"log10_of_the_rate_per_s": {"ωB97M-V": -11.2, "PBE0-D3(BJ)": -9.9, "r²SCAN-D4": -9.4, "ωB97M(2)": -13.0, "CCSD(T)": -13.8}, "spread_across_methods_in_powers_of_ten": 4.4, "in_ωB97M-V": {"set_by": "the products' parting", "ΔH_kJ_per_mol": 295, "log10_of_the_prefactor_of_exp(−ΔH/RT)_per_s": 21.4}}, "300 °C": {"log10_of_the_rate_per_s": {"ωB97M-V": -5.6, "PBE0-D3(BJ)": -4.5, "r²SCAN-D4": -4.1, "ωB97M(2)": -7.1, "CCSD(T)": -7.7}, "spread_across_methods_in_powers_of_ten": 3.6, "in_ωB97M-V": {"set_by": "the products' parting", "ΔH_kJ_per_mol": 294, "log10_of_the_prefactor_of_exp(−ΔH/RT)_per_s": 21.3}}, "400 °C": {"log10_of_the_rate_per_s": {"ωB97M-V": -1.6, "PBE0-D3(BJ)": -0.7, "r²SCAN-D4": -0.4, "ωB97M(2)": -2.9, "CCSD(T)": -3.4}, "spread_across_methods_in_powers_of_ten": 3.1, "in_ωB97M-V": {"set_by": "the products' parting", "ΔH_kJ_per_mol": 293, "log10_of_the_prefactor_of_exp(−ΔH/RT)_per_s": 21.2}}}, "species": [{"species": "ScCp2(NiPr2)", "name": "bis(cyclopentadienyl)(diisopropylamido)scandium", "formula": "C16H24NSc", "spin": "singlet", "starts_relaxed": {"by the learned potential": 40, "by DFT, until clearly higher": 2}, "in_PBE0-D3(BJ)": {"bonds_to_the_centre": [{"ligand": "Cp", "count": 2, "binds": "by 5 of its 5 possible donor atoms", "distances_Å": {"Sc–C": [2.489, 2.502, 2.51, 2.523, 2.528]}, "sum_of_those_bonds'_orders": 0.96, "ligand's_intrinsic_charge_e": -0.45}, {"ligand": "NiPr2", "count": 1, "distances_Å": {"Sc–N": 2.035}, "bond_order": 0.8, "relaxed_force_constant_N_per_m": 205, "ligand's_intrinsic_charge_e": -0.42}], "angles_degrees": {"Cp–Sc–Cp": [129], "Cp–Sc–N": [116]}, "centre's_charge_e": {"intrinsic": 1.32, "Bader": 1.89}, "dipole_moment_D": 0.22, "highest_filled_level_eV": -4.97, "orbital_gap_eV": 3.8, "zero_point_energy_kJ_per_mol": 950.7, "entropy_at_298_K_J_per_mol_K": 584, "strongest_harmonic_infrared_bands_[cm⁻¹,km/mol]": [[802, 332], [809, 99], [1204, 87], [1225, 121], [3112, 89]], "atoms_Å": "Sc 0.000 0.000 0.000; C 2.480 0.040 0.208; C 2.204 -0.631 -1.003; C 1.630 0.297 -1.886; C 1.566 1.550 -1.230; C 2.110 1.392 0.055; H 2.928 -0.398 1.089; H 2.362 -1.678 -1.202; H 1.312 0.095 -2.897; H 1.185 2.467 -1.652; H 2.198 2.161 0.806; C -1.910 1.583 0.197; C -2.268 0.446 0.953; C -1.398 0.370 2.051; C -0.509 1.470 1.988; C -0.841 2.228 0.855; H -2.391 1.921 -0.709; H -3.041 -0.264 0.708; H -1.416 -0.386 2.822; H 0.270 1.697 2.700; H -0.346 3.127 0.524; C -0.269 -2.915 -2.685; C -1.244 -2.199 -1.749; C -1.789 -0.942 -2.415; N -0.656 -1.868 -0.471; C -0.577 -2.985 0.443; C -1.912 -3.296 1.122; C 0.500 -2.729 1.488; H 0.548 -2.247 -2.969; H -0.768 -3.252 -3.598; H 0.168 -3.790 -2.202; H -2.103 -2.873 -1.601; H -2.603 -0.509 -1.832; H -2.159 -1.150 -3.421; H -1.002 -0.184 -2.532; H -0.273 -3.892 -0.104; H -2.205 -2.476 1.780; H -1.851 -4.210 1.719; H -2.704 -3.433 0.384; H 0.308 -1.794 2.033; H 1.487 -2.665 1.030; H 0.522 -3.517 2.243"}}, {"species": "ScCp2", "name": "bis(cyclopentadienyl)scandium", "formula": "C10H10Sc", "spin": "doublet", "⟨S²⟩_in_ωB97M-V": 0.751, "starts_relaxed": {"by the learned potential": 32, "by DFT, until clearly higher": 2}, "in_PBE0-D3(BJ)": {"bonds_to_the_centre": [{"ligand": "Cp", "count": 2, "binds": "by 5 of its 5 possible donor atoms", "distances_Å": {"Sc–C": [2.399, 2.401, 2.453, 2.457, 2.49]}, "sum_of_those_bonds'_orders": 1.05, "ligand's_intrinsic_charge_e": -0.58}], "angles_degrees": {"Cp–Sc–Cp": [179]}, "centre's_charge_e": {"intrinsic": 1.16, "Bader": 1.52}, "centre's_intrinsic_spin_population": 0.86, "dipole_moment_D": 0.36, "highest_filled_level_eV": -3.63, "orbital_gap_eV": 2.68, "zero_point_energy_kJ_per_mol": 435.0, "entropy_at_298_K_J_per_mol_K": 422, "strongest_harmonic_infrared_bands_[cm⁻¹,km/mol]": [[394, 21], [748, 80], [790, 176], [1004, 65], [1029, 53]], "atoms_Å": "Sc 0.000 0.000 0.000; C -1.691 0.811 1.496; C -2.271 -0.244 0.739; C -1.635 -1.451 1.122; C -0.672 -1.145 2.106; C -0.701 0.245 2.338; H -1.988 1.849 1.474; H -3.087 -0.151 0.038; H -1.858 -2.436 0.740; H -0.018 -1.855 2.593; H -0.088 0.781 3.047; C 0.988 1.532 -1.558; C 2.082 0.999 -0.831; C 2.183 -0.373 -1.136; C 1.160 -0.701 -2.049; C 0.415 0.475 -2.316; H 0.682 2.568 -1.576; H 2.735 1.550 -0.170; H 2.915 -1.058 -0.733; H 0.986 -1.676 -2.480; H -0.405 0.562 -3.012"}}, {"species": "NiPr2", "name": "diisopropylaminyl radical", "formula": "C6H14N", "smiles": "CC(C)[N]C(C)C", "spin": "doublet", "⟨S²⟩_in_ωB97M-V": 0.754}], "run_times": ["search over shapes, conformers and spins, with the learned potential OrbMol-v2, 3 runs (21 to 42 atoms): 61 to 574 s each on 4 vCPUs (AMD EPYC).", "PBE0-D3(BJ) relaxations and vibrations, in the DFT code (42 atoms): 791 s on 16 vCPUs (AMD EPYC).", "single points in four functionals, with PBE0's charges and bond orders, in the DFT code (42 atoms): 459 s on 16 vCPUs (AMD EPYC).", "PBE0-D3(BJ) relaxations and vibrations, in the DFT code, 2 runs (21 atoms): 71 to 555 s each on 8 vCPUs (AMD EPYC).", "single points in four functionals, with PBE0's charges and bond orders, in the DFT code, 2 runs (21 atoms): 65 to 391 s each on 8 vCPUs (AMD EPYC).", "CCSD(T) in a triple-zeta basis, and MP2 in a quadruple-zeta one, in the DFT code, 2 runs (21 to 42 atoms): 139 to 204 s each on one H200.", "CCSD(T) in a triple-zeta basis, and MP2 in a quadruple-zeta one, in the DFT code, in which at least one calculation stopped for want of memory (21 atoms): 104 s on 16 vCPUs (AMD EPYC).", "CCSD(T) in a triple-zeta basis, and MP2 in a quadruple-zeta one, in the DFT code (21 atoms): 586 s on 32 vCPUs (AMD EPYC).", "PBE0-D3(BJ) single points of the two unrelaxed fragments, in the DFT code (21 atoms): 19 s on 16 vCPUs (AMD EPYC)."]}